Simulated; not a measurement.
{"material": "amorphous Nb₂O₅", "defect": "interstitial Li", "method": "These results are calculated by density functional theory, in the hybrid HSE06 unless a key names another functional. The film is modelled by 6 periodic cells, with no surface, which were chosen from 8 for a low energy and a wide gap. First the learned potential PET-MAD-S 1.6 quenched them from the melt at about 60 K/ps, with springs to keep hot anions from pairing. r²SCAN then aged each by keeping whichever of over 100 local disturbances lowered it, and r²SCAN+rVV10 relaxed it to zero stress. Plain r²SCAN then relaxed its atoms once more. Each site is a random hollow of a cell. The film only relaxes about the defect, and isn't melted or annealed with it, so an impurity that was there during growth may be bonded otherwise. The search can move the defect by a bond or more, and to another place at each charge. Our plane-wave PAW DFT code relaxed each charge at fixed volume and spin, first in r²SCAN (500 eV) from distorted starts and from the neighbouring charges' structures, and then in HSE06 (450 eV) from the best of those, at Γ. Spin–orbit coupling and zero-point motion are left out. Charged cells have Kumagai and Oba's correction, and vertical levels that of Gake et al., both in our own code, with the film's dielectric constants from perturbation theory in r²SCAN, at Γ in one to three of its cells.", "known_error": "In our tests, mostly on vacancies, H and main-group guests in oxides and nitrides, a site's thermodynamic level in HSE06 moved by 0.05 eV in VASP at the same structures (root mean square), by 0.2 in a cell four times as large, and by 0.2 with 60% more starts, which moved a mean of six sites by 0.1. Most hardly moved, and a few by 1 eV or more. Those starts moved HSE06's vertical levels by 0.4 eV, and formation energies in both HSE06 and r²SCAN by 0.2, apart from two sites in Si₃N₄. Where we compared them, HSE06's gaps of such cells lay from about 1.5 eV under measured ones (SiO₂ and AlN) to about 1 over (Nb₂O₅), so whether a level near an edge is in a real film's gap isn't settled.", "check_against_measurements": "In HSE06, eleven vertical levels in amorphous oxides were 0.9 eV from measured absorption, photoemission and detrapping energies (root mean square), which misses our bar of 0.6, though an absorption also has the attraction that these leave out. The error in a change was 1.2 eV, against 2.1 for predicting none. HSE06's thermodynamic levels in two silicate glasses failed against redox potentials in melts: under 80% of pairs were in order, and changes were worse than predicting none. A melt compensates each charge and these cells don't, and the errors follow the defect's charge, by about 1 eV for each unit.", "warnings": ["Some of these results are doubtful; see the notes after them."], "definitions": "A level is the Fermi level at which two relaxed charges are equal in energy, whatever barrier lies between them. A vertical level keeps the atoms of its first charge, and has no attraction between electron and hole. Each method's edges are its own highest filled and lowest empty levels of the same cell with nothing added. They can be tail states, and they and the film's own traps can lie on the miscoordinated atoms that a fast quench leaves. U is the level at which a charge gains an electron less that at which it loses one. It is given only at sites where every carrier is on or beside the defect, and the spin on the Li changes in both steps with no bond between anions made or broken, so its mean needn't be the difference of the mean levels. A carrier counts as spread if under about half of it lies in a sphere of 15 atoms' volume. So small a cell can't hold a shallow, hydrogen-like state. A state with no unpaired electron is spin-restricted. Each method has its own state of each charge, which is the lowest that it found, except that one with a spread carrier has to be 0.7 eV lower to count, and one with a carrier trapped elsewhere 0.5 eV. Charges that weren't tried can be lower, as the film itself can trap further carriers. A bond is any contact within 0.45 Å of the covalent radii's sum that no third atom bridges at over 80°. Formation energies have the Fermi level at the method's own valence edge, and exchange atoms with bcc Li. They leave out what the glass itself gained, where undoing the defect shows a gain. If the Li held all the change, its formal valence would be the charge. An atom's spin or share is that in its Voronoi cell.", "charges_tried": ["+1", "0"], "site": "1 of 6", "place_angstrom": [6.59, 5.23, 7.73], "the_host_cells_atoms_by_number_of_bonds_in_r2scan": {"Nb": {"5": 5, "6": 20, "7": 5}, "O": {"2": 46, "3": 28, "4": 1}}, "structure_before_relaxing_made_from_the_r2scan_host": {"lattice_angstrom": [[11.512, -0.015, 0.574], [-0.01, 10.748, 0.64], [0.573, 0.649, 11.351]], "positions_angstrom": {"Nb1": [6.66, 9.51, 2.52], "Nb2": [5.42, 9.87, 7.7], "Nb3": [1.35, 2.4, 8.86], "Nb4": [9.35, 10.82, 0.12], "Nb5": [4.85, 7.41, 5.69], "Nb6": [8.28, 1.23, 5.79], "Nb7": [1.37, 9.52, 9.82], "Nb8": [2.93, 7.28, 12.13], "Nb9": [1.31, 6.14, 6.34], "Nb10": [6.07, 6.37, 10.17], "Nb11": [9.18, 4.32, 4.48], "Nb12": [0.21, 3.39, 5.44], "Nb13": [8.45, 7.42, 4.72], "Nb14": [11.64, 7.8, 3.93], "Nb15": [4.45, 2.54, 7.27], "Nb16": [4.84, 9.69, 11.32], "Nb17": [7.38, 2.85, 9.11], "Nb18": [4.88, 6.33, 2.7], "Nb19": [8.22, 8.67, 9.58], "Nb20": [0.41, 5.66, 10.1], "Nb21": [8.89, 1.68, 2.22], "Nb22": [4.58, 11.41, 5.07], "Nb23": [0.83, 11.32, 3.8], "Nb24": [3.16, 1.67, 0.41], "Nb25": [9.33, 5.88, 8.01], "Nb26": [3.36, 6.82, 8.75], "Nb27": [10.09, 7.29, 0.98], "Nb28": [10.92, 9.35, 7.28], "Nb29": [5.66, 3.29, 1.01], "Nb30": [5.6, 3.68, 4.57], "O31": [0.55, 2.57, 7.08], "O32": [9.12, 7.92, 11.44], "O33": [4.17, 7.73, 4.01], "O34": [11.04, 6.0, 12.29], "O35": [8.21, 5.82, 3.73], "O36": [5.47, 10.42, 3.51], "O37": [7.19, 9.56, 8.24], "O38": [9.99, 12.15, 1.37], "O39": [10.49, 0.82, -1.7], "O40": [3.96, 7.71, 1.37], "O41": [9.75, 2.8, 5.75], "O42": [4.13, 2.53, 5.24], "O43": [11.93, 7.79, 10.79], "O44": [4.77, 5.55, 8.98], "O45": [2.79, 2.76, 10.28], "O46": [1.93, 0.61, 9.08], "O47": [2.37, 6.08, 10.71], "O48": [7.7, 6.59, 9.14], "O49": [9.35, 10.58, 6.9], "O50": [2.84, 3.19, 7.82], "O51": [5.41, 2.15, 3.33], "O52": [1.75, 4.51, 5.46], "O53": [2.94, 11.13, 4.53], "O54": [3.98, 11.17, 11.95], "O55": [4.82, 10.13, 9.47], "O56": [0.87, 9.41, 3.04], "O57": [3.27, 6.6, 6.67], "O58": [9.48, 3.37, 2.92], "O59": [10.19, 8.12, 5.31], "O60": [9.85, 7.58, 2.89], "O61": [4.17, 11.39, 7.31], "O62": [8.54, 4.27, 8.42], "O63": [0.89, 2.18, 4.26], "O64": [4.3, 7.54, 10.4], "O65": [8.35, 1.92, 10.3], "O66": [7.4, 3.32, 4.95], "O67": [10.93, 4.8, 4.67], "O68": [11.14, 9.9, 11.85], "O69": [8.16, 10.55, 1.92], "O70": [0.44, 10.28, 5.51], "O71": [10.45, 5.92, 9.6], "O72": [6.74, 7.34, 5.71], "O73": [7.89, 1.93, 7.56], "O74": [4.99, 5.6, 4.65], "O75": [9.43, 8.01, 8.16], "O76": [6.58, 8.27, 10.51], "O77": [-0.81, 0.88, 2.57], "O78": [0.7, 6.99, 1.65], "O79": [1.66, 5.92, 8.36], "O80": [6.46, 0.56, 5.78], "O81": [6.72, 4.38, 10.44], "O82": [8.93, 10.21, 10.26], "O83": [5.55, 2.26, 8.82], "O84": [5.95, 6.1, 12.02], "O85": [4.77, 9.42, 5.85], "O86": [6.32, 7.53, 2.49], "O87": [0.52, 3.81, 9.87], "O88": [3.72, 3.36, 1.14], "O89": [3.06, 5.69, 2.24], "O90": [11.55, 9.89, 8.91], "O91": [4.96, 7.95, 7.81], "O92": [5.75, 4.5, 2.75], "O93": [1.84, 1.26, 1.68], "O94": [11.93, 7.75, 7.34], "O95": [2.58, 9.11, 11.28], "O96": [8.25, 1.01, 3.88], "O97": [8.87, 5.9, 6.17], "O98": [5.19, 1.59, 0.39], "O99": [5.5, 3.93, 6.63], "O100": [2.48, 8.59, 8.67], "O101": [11.13, 5.18, 7.26], "O102": [6.44, 10.24, 12.13], "O103": [7.82, 9.0, 4.05], "O104": [1.27, 6.96, 4.52], "O105": [7.43, 2.61, 1.48], "Li106": [6.59, 5.23, 7.73]}}, "gap_in_hse06_ev": 4.23, "gap_in_r2scan_ev": 3.12, "levels": [{"charges": "+1/0", "above_valence_edge_in_hse06_ev": 3.76, "below_conduction_edge_in_hse06_ev": 0.47, "above_valence_edge_in_r2scan_ev": 2.99, "notes_on_hse06": ["Here a carrier lies mainly on the film's atoms beyond the defect's first neighbours at charge 0, in a trap that the film has anyway or that the defect made."]}], "states_in_hse06": [{"charge": "+1", "unpaired_electrons": 0, "lowest_of_the_charges_tried_at_fermi_levels": "below 3.76 eV", "formation_energy_in_r2scan_ev": -4.79, "correction_included_in_hse06_ev": 0.09, "bonds_of_the_added_Li": "O at 1.95, O at 2.03, O at 2.08, O at 2.33 Å", "other_minima": [{"uncorrected_energy_over_this_in_hse06_ev": 0.12, "unpaired_electrons": 0}], "unpaired_electrons_tried_in_either_method": [0], "starts": {"HSE06": 3, "r²SCAN": 8}, "largest_force_ev_per_angstrom": 0.052, "relaxed_positions_of_atoms_that_moved_over_0.15_angstrom": {"Nb5": [4.77, 7.58, 5.45], "Nb11": [9.21, 4.12, 4.27], "Nb18": [4.98, 6.29, 2.5], "Nb20": [0.48, 5.62, 10.25], "Nb21": [8.84, 1.54, 2.17], "Nb25": [9.47, 5.96, 8.14], "Nb26": [3.52, 6.96, 8.49], "Nb30": [5.62, 3.78, 4.45], "O33": [4.31, 7.89, 3.75], "O35": [8.32, 5.77, 3.84], "O36": [5.55, 10.54, 3.43], "O40": [4.04, 7.59, 1.15], "O43": [12.08, 7.73, 10.93], "O44": [5.17, 5.77, 8.54], "O47": [2.11, 5.72, 11.25], "O48": [7.81, 6.57, 9.27], "O51": [5.36, 2.28, 3.18], "O54": [3.91, 11.18, 12.11], "O57": [3.25, 6.73, 6.41], "O58": [9.56, 3.26, 2.73], "O64": [4.05, 7.01, 10.31], "O71": [10.61, 6.06, 9.61], "O72": [6.56, 7.15, 5.66], "O74": [4.85, 5.61, 4.42], "O75": [9.42, 8.1, 8.31], "O76": [6.42, 8.16, 10.43], "O79": [1.89, 5.96, 8.37], "O83": [5.66, 2.38, 8.66], "O84": [5.85, 5.97, 11.99], "O85": [4.85, 9.56, 5.75], "O86": [6.4, 7.47, 2.35], "O91": [4.88, 8.14, 7.65], "O92": [6.0, 4.55, 2.66], "O97": [8.73, 6.29, 6.43], "O99": [5.52, 4.08, 6.49], "O103": [7.65, 8.89, 4.14], "O105": [7.41, 2.46, 1.46], "Li106": [6.57, 5.63, 7.01]}}, {"charge": "0", "unpaired_electrons": 1, "carriers": "some trapped elsewhere in the film", "lowest_of_the_charges_tried_at_fermi_levels": "above 3.76 eV", "formation_energy_in_r2scan_ev": -1.81, "bonds_of_the_added_Li": "O at 1.96, O at 2.07, O at 2.08, O at 2.37 Å", "atoms_with_most_spin": [{"atom": "Nb26", "spin": 0.72, "from_the_added_atom_angstrom": 3.6, "bonds": "O at 1.95, O at 1.97, O at 2.05, O at 2.05, O at 2.08, O at 2.17 Å"}], "other_minima": [{"uncorrected_energy_over_this_in_hse06_ev": 0.08, "unpaired_electrons": 1}, {"uncorrected_energy_over_this_in_hse06_ev": 0.23, "unpaired_electrons": 1}], "unpaired_electrons_tried_in_either_method": [1], "starts": {"HSE06": 4, "r²SCAN": 23}, "largest_force_ev_per_angstrom": 0.03, "relaxed_positions_of_atoms_that_moved_over_0.15_angstrom": {"Nb5": [4.76, 7.56, 5.48], "Nb7": [1.46, 9.45, 9.72], "Nb11": [9.21, 4.12, 4.28], "Nb18": [4.97, 6.28, 2.54], "Nb21": [8.84, 1.53, 2.18], "Nb25": [9.46, 5.97, 8.13], "Nb26": [3.54, 6.84, 8.5], "O33": [4.3, 7.88, 3.78], "O35": [8.32, 5.75, 3.83], "O40": [4.05, 7.62, 1.2], "O43": [12.09, 7.77, 10.88], "O44": [5.2, 5.65, 8.65], "O47": [2.17, 5.77, 11.15], "O48": [7.8, 6.6, 9.25], "O51": [5.35, 2.26, 3.23], "O57": [3.19, 6.78, 6.37], "O58": [9.56, 3.26, 2.73], "O64": [4.18, 7.08, 10.35], "O71": [10.61, 6.06, 9.6], "O72": [6.56, 7.12, 5.66], "O74": [4.84, 5.59, 4.45], "O75": [9.43, 8.11, 8.29], "O79": [1.84, 5.92, 8.33], "O83": [5.66, 2.37, 8.71], "O91": [4.95, 8.07, 7.67], "O92": [5.98, 4.53, 2.7], "O95": [2.73, 9.05, 11.2], "O97": [8.74, 6.28, 6.41], "O99": [5.52, 4.05, 6.53], "O100": [2.53, 8.66, 8.55], "O103": [7.66, 8.89, 4.16], "O105": [7.4, 2.46, 1.49], "Li106": [6.56, 5.62, 7.08]}}], "notes_on_the_results": {"warnings": ["A later check found that this learned potential's quench tends to leave Nb₂O₅ too open. We haven't tested how that affects the defects."]}}